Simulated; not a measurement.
{"formula": "Zr3Mn2In3", "space_group": "P-62m", "property": "plasma frequency and Fermi velocity", "method": {"name": "r²SCAN", "program": "The DFT code and BoltzTraP2 26.3.1", "known_error": "In our tests on 28 metals, its plasma frequencies missed the measured ones by 13% in the median and were mostly too high, most of all in the magnets Fe and FeSn, at 1.7 and 2.6 times the measured."}, "notes": ["BoltzTraP2 interpolated the bands from 120 irreducible k-points. The sums over the Fermi surface are at 300 K, without spin–orbit coupling. The plasma frequency is Drude's, unscreened. All electrons are taken to have one mean free path λ, which isn't calculated. Correlations that make electrons heavier are left out.", "These are the figures of the magnetic order that is given, and can change much with that order.", "The remaining notes are on the crystal's structure and ground state.", "r²SCAN can give a metal moments that are too large, or that the real one lacks, and can choose the wrong order."], "values": {"plasma_frequency_eV": 3.15, "rms_fermi_velocity_1e5_m_per_s": 4.14, "resistivity_times_mean_free_path_1e-16_ohm_m2": 22.0, "lowest_plasma_frequency_eV": 2.33, "highest_plasma_frequency_eV": 4.36, "resistivity_times_mean_free_path_along_best_axis_1e-16_ohm_m2": 12.5, "resistivity_times_mean_free_path_along_worst_axis_1e-16_ohm_m2": 35.5, "spin_polarisation_of_current_percent": 44}, "structure": {"cell": {"a": 7.404, "c": 3.429}, "sites": [["Zr", "3f", 0.417, 0, 0], ["Mn", "2d", "1/3", "2/3", 0.5], ["In", "3g", 0.7621, 0, 0.5]], "relaxed_in": "r²SCAN", "starting_structure": "a calculated one from the Alexandria database"}, "ground_state": {"method": "r²SCAN", "program": "dft", "energy_above_hull_meV_per_atom": 48, "magnetic_order": "ferromagnetic"}, "notes_on_the_results": {"notes": ["The plasma frequency is 2.33 eV in the ab plane and 4.36 along c, with a root mean square of 3.15.", "The resistivity times λ is 35.5 × 10⁻¹⁶ Ω m² in the ab plane and 12.5 along c, with a harmonic mean of 22.0.", "The mean plasma frequency is 2.67 eV for the majority spin and 1.67 eV for the minority spin, which add in squares. In these sums the two spins have 0.24 and 0.21 states per eV and atom, with root-mean-square velocities of 4.83 and 3.19 × 10⁵ m/s. With one relaxation time, the current's spin polarisation is 44%, in favour of the majority spin."]}, "run_times": {"this_property": ["r²SCAN single point with band energies, 3 runs (8 atoms, 686 k-points, spin-polarised): from 17 s (bands at 120 k-points) to 37 s (bands at 320 k-points) on 16 vCPUs, summing to 74 s.", "BoltzTraP2, band interpolation and Boltzmann transport, 2 runs (8 atoms, 13 bands): 5 s (64 irreducible k-points) and 6 s (120 irreducible k-points) on 4 vCPUs (Intel Xeon).", "Together these used 20 vCPU-minutes."]}}